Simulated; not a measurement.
{"title": "ClF₃ breaking its Cl–F bond, on bare θ-TaN(0001), ending in Ta", "sort": "an etchant's dissociation", "process": "chemical etching, by neutral molecules or atoms in a vacuum, with no ions, light or solvent", "equation": "the surface + ClF₃(g) → Cl (on 3 Ta) + 3 F (each on 3 Ta)", "notation": "A star marks an atom that is bound to the rest of the solid, a dot a dangling bond, and (g) one molecule or atom in the gas.", "surface": "bare θ-TaN(0001), ending in Ta.", "molecules": ["ClF₃, chlorine trifluoride"], "series": [{"series": "A molecule breaks one of its bonds on a bare surface (the surface: bare θ-TaN(0001), ending in Ta)", "what_changes": "the etchant", "here": "ClF₃"}, {"series": "A molecule breaks one of its bonds on a bare surface (the etchant: ClF₃)", "what_changes": "the surface and its site", "here": "bare θ-TaN(0001), ending in Ta"}], "method": {"slab": "The slab was cut from the bulk crystal, with 7 atomic layers, and Ta outermost on both sides. The lowest 3 are held at the bulk's places. For this record DFT relaxed all but the 36 held atoms of the slab's 84 (Ta₄₈N₃₆), in a periodic cell of 10.15 by 10.15 Å at 120° (0.89 nm²) that is 27.5 Å high.", "dft": "Plane-wave PAW DFT, with a cutoff of 570 eV (around which the plane waves fade out), a 3×3 mesh of k-points shifted from Γ by 0.5 and 0.5 of a step, Gaussian smearing of 0.2 eV and a dipole correction. Each gas is one molecule in a box, at the same cutoff. Structures were converged on r²SCAN+rVV10's own forces, to 0.03 eV/Å unless a doubt says otherwise, by our optimiser, in which a learned potential only chooses the next point. Each energy is then a single point with a search for lower electronic states, magnetic ones included. The values in rev-vdW-DF2 and RPBE are such single points on r²SCAN+rVV10's structures, and not those methods' own minima or saddles. RPBE has no dispersion term, so can put a state that dispersion binds, as it does a large adsorbed molecule, far too high.", "search": "Paths were searched with the potential PET-MAD (PET-MAD-S 1.6, learned from r²SCAN without spin), with D3(BJ) added. From 4 choices of reacting atoms it relaxed 80 poses with the bonds half made, tried to climb from 0 of them to saddles, and drove the bonds from 10 other starts, and found 10 paths, repeats included. The choices were of these sorts: with only F drawn to Ta; with F drawn to Ta and Cl to Ta. One of the lowest paths was then tried in DFT. A lower path, or another reaction altogether, may exist. Any barrier between the gas and the path's start wasn't searched for in DFT. Beside those counts, a second search from 20 new starts, with another learned potential, offered DFT no further path. The lowest product was sought from poses of the whole gas, and then by 863 relaxations in another learned potential, with the fragments set down at random sites or as in like cases' products. DFT relaxed none of the forms that those searches gave.", "zero_point_terms": "They are harmonic, from the vibrations of 8 atoms at and around the reacting bonds, with all the others held."}, "known_errors": ["This sort of step hasn't been checked against measurements. Where 17 saddles from the same search were set against experiments, mostly for small molecules on silicon and metals, r²SCAN+rVV10's energy from the gas was off by 0.38 eV on average (70% of their mean size), and too low in 16. In a related check of 14 measured bonds of H, O, Cl and I atoms to metals, r²SCAN+rVV10 overbound by a mean 12% (28% in the four with a halogen), where RPBE erred by 5%.", "In a random 44 steps with a whole barrier, a harder search from another seed moved that by a mean 0.04 eV (3%), and lowered no highest saddle by over 0.05 eV, but in two it found only a barrier 0.3 or 0.5 eV (5 or 48%) higher. Of eight with a partial or stray path, it lowered one by 1.05 eV (75% of those barriers' mean). Of 11 with no barrier, it gave a saddle in one. ", "Energies are electronic ones, extrapolated to no smearing, with no zero-point, thermal or entropy terms and no spin–orbit coupling. They hold for this slab and coverage, and the slab's size wasn't varied for this case."], "doubts": ["Some of these results are doubtful; see the notes after them."], "reacting_bonds": {"mechanism_searched": "One Cl–F bond parts. The halves were drawn towards open atoms of the surface, but are free to end anywhere, or to part further.", "site_and_mechanism": "with only F drawn to Ta", "bonds_to_break": ["F87–Cl85"], "pairs_that_the_search_drew_together": ["Ta73–F87"]}, "outcome": "No barrier was found along this path. DFT followed it downhill to the reacted state. It starts 0.20 eV below the reactants apart, with the gas's nearest atom 3.8 Å from one of the surface's. A separate search gave no usable product with just one of the gas's bonds parted.", "values": [{"quantity": "barrier from the path's start to its end", "definition": "No saddle was found, in r²SCAN+rVV10. The other methods didn't test that.", "eV": {"r²SCAN+rVV10": 0.0}}, {"quantity": "reaction energy", "definition": "The energy of the path's end less that of the reactants apart. It's negative where the step releases energy. The product is the minimum in which this path ends, and may not be the lowest.", "eV": {"r²SCAN+rVV10": -17.33, "rev-vdW-DF2": -15.64, "RPBE": -13.99}, "agreement": "The slab's 2 methods with dispersion agree on the sign, and span 1.69 eV, or 10% of r²SCAN+rVV10's value. RPBE, without dispersion, has the same sign as r²SCAN+rVV10.", "zero_point_term_to_add_eV": {"r²SCAN+rVV10": 0.04}}], "notes": ["A separate search over sites and conformers found no product of this equation alone that lies more than 0.05 eV below this path's."], "states": {"about": "All of these are r²SCAN+rVV10's, unless a key names another method. An atom's number is its place in the cell, and a bonded neighbour is any atom within about 1.3 times the sum of the covalent radii, which at a saddle can be a mere contact. Energies count from the surface before the step, with any arriving gas far away. Where a molecule has no bound empty level, its LUMO is a state of its box. A d band's centre is taken from 10 eV below the Fermi level to 5 eV above. The dipole is the whole cell's, and is positive where its positive end is on top.", "in_order": [{"state": "the surface before the step", "is": "a minimum", "bonded_neighbours_Å": {"Ta73": "N61 2.24, N70 2.24, N72 2.24"}, "bader_charges_e": {"Ta73": 0.79}, "work_function_eV": 5.23, "d_band_centres_from_the_fermi_level_eV": {"Ta73": 0.51}, "dipole_e_Å": 0.01}, {"state": "the arriving gas", "is": "a molecule of ClF₃", "lengths_Å": {"F87–Cl85": 1.61}, "bonded_neighbours_Å": {"Cl85": "F87 1.61, F86 1.71, F88 1.71", "F87": "Cl85 1.61"}, "bader_charges_e": {"Cl85": 1.31, "F87": -0.37}, "homo_lumo_gap_eV": {"r²SCAN+rVV10": 3.45}}, {"state": "the path's start", "is": "no minimum, but the point from which DFT's free relaxation began, as the potential's search placed it", "energy_eV": -0.2, "lengths_Å": {"F87–Cl85": 1.68, "Ta73–F87": 3.78}}, {"state": "the path's end", "is": "a minimum", "energy_eV": -17.33, "lengths_Å": {"F87–Cl85": 3.02, "Ta73–F87": 2.19}, "bonded_neighbours_Å": {"Ta73": "F87 2.19, N70 2.21, N72 2.23, N61 2.26, Cl85 2.53", "Cl85": "Ta74 2.50, Ta77 2.53, Ta73 2.53", "F87": "Ta84 2.18, Ta76 2.19, Ta73 2.19"}, "bader_charges_e": {"Ta73": 1.17, "Cl85": -0.65, "F87": -0.77, "sum over the atoms from the gas": -2.95}, "work_function_eV": 4.67, "dipole_e_Å": 0.29, "other_bonds_since_the_reactants": "Ta73–Cl85, Ta74–Cl85, Ta74–F88, Ta75–F88, Ta76–F86, Ta76–F87, Ta77–Cl85, Ta77–F86 and 3 more formed, and Cl85–F86 and Cl85–F88 parted"}]}, "structures": {"about": "Positions in Å of the reacting groups and the atoms that hold them, with the vacuum along +z. The minima and saddles are r²SCAN+rVV10's. The slab is periodic in its plane, so two bonded atoms may be printed a cell apart.", "the path's start": "N61 -1.69 5.86 13.18; N70 -4.23 4.39 13.18; N72 -1.69 2.93 13.18; Ta73 -2.54 4.40 14.66; Ta74 -2.54 7.33 14.65; Ta75 0.00 0.00 14.65; Ta76 0.00 2.93 14.65; Ta77 0.00 5.86 14.65; Ta79 -7.61 4.40 14.65; Ta83 -5.08 5.86 14.65; Ta84 -2.54 1.46 14.65; Cl85 -2.87 5.21 19.79; F86 -1.85 4.21 20.74; F87 -2.32 4.39 18.43; F88 -3.85 6.15 18.73", "the path's end": "N61 -1.69 5.87 13.23; N70 -4.24 4.40 13.19; N72 -1.69 2.92 13.22; Ta73 -2.59 4.37 14.66; Ta74 -2.52 7.37 14.65; Ta75 -0.01 0.01 14.63; Ta76 0.04 2.87 14.64; Ta77 0.03 5.90 14.66; Ta79 -7.58 4.40 14.64; Ta83 -5.12 5.83 14.63; Ta84 -2.55 1.43 14.64; Cl85 -1.71 5.88 16.49; F86 0.86 4.37 16.00; F87 -1.67 2.89 16.00; F88 -4.27 7.33 15.99"}, "notes_on_the_results": {"doubts": ["θ-TaN has the structure of WC, and isn't the usual hexagonal phase, ε. Barrier films are mostly cubic or amorphous.", "By the path's end, Cl85–F86 and Cl85–F88 parted too. The search didn't ask for that, and the energies include it.", "The program warned of the electronic state or energy of the surface before the step (unconfirmed nonmagnetic state)."]}, "run_times": ["search for the step's paths with the learned potential PET-MAD and D3(BJ) (88 atoms): 507 s on 16 vCPUs (Intel Xeon).", "starts for a second search with the learned potential PET-MAD and D3(BJ) (88 atoms): 189 s on 8 vCPUs (Intel Xeon).", "searches for saddles and their ends with a learned potential, and not DFT (88 atoms): 8 s on one shared H100.", "r²SCAN+rVV10 relaxation, with the learned potential PET-MAD choosing the steps, 2 runs (84 atoms): 298 to 481 s each on 16 vCPUs (AMD EPYC, Intel Xeon 6975P-C).", "r²SCAN+rVV10 single point, with a search for lower electronic states, 3 runs (84 to 88 atoms): 4,292 to 8,417 s each on 16 vCPUs (Intel Xeon, Intel Xeon 6975P-C).", "r²SCAN+rVV10 relaxation of a molecule in the DFT code, with the learned potential PET-MAD choosing the steps (4 atoms): 16 s on 8 vCPUs (AMD EPYC).", "r²SCAN+rVV10 single point of a molecule in the DFT code, with a search for lower electronic states (4 atoms): 16 s on 8 vCPUs (AMD EPYC).", "r²SCAN+rVV10 search for saddles and their ends in the DFT code, with the learned potential PET-MAD choosing the steps (88 atoms): 2,993 s on 16 vCPUs (Intel Xeon).", "r²SCAN+rVV10 single point, with a search for lower electronic states (88 atoms): 5,900 s on 32 vCPUs (AMD EPYC).", "search for the lowest product with the learned potential PET-MAD and D3(BJ) (88 atoms): 141 s on 16 vCPUs (Intel Xeon).", "first guesses at the step's saddles with the learned potential PET-MAD and D3(BJ) (88 atoms): 231 s on 16 vCPUs (Intel Xeon).", "relaxations with a learned potential, and not DFT (88 atoms): 34 s on one shared H100.", "rev-vdW-DF2 single point of a molecule in the DFT code, with a search for lower electronic states (4 atoms): 15 s on 8 vCPUs (AMD EPYC).", "RPBE single point of a molecule in the DFT code, with a search for lower electronic states (4 atoms): 6 s on 8 vCPUs (AMD EPYC).", "rev-vdW-DF2 single point, with a search for lower electronic states, 2 runs (84 to 88 atoms): 651 to 975 s each on 16 vCPUs (Intel Xeon, Intel Xeon 6975P-C).", "RPBE single point, with a search for lower electronic states, 2 runs (84 to 88 atoms): 469 to 1,995 s each on 16 vCPUs (AMD EPYC, Intel Xeon).", "r²SCAN+rVV10 force constants by finite differences in the DFT code, 2 runs (84 to 88 atoms): 2,766 to 3,737 s each on 16 vCPUs (Intel Xeon).", "r²SCAN+rVV10 force constants by finite differences in the DFT code (4 atoms): 137 s on 8 vCPUs (Intel Xeon)."]}